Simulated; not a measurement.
{"layers_of": "Cp", "formula": "C5H5", "series": "Only the coverage changes.", "abbreviations": {"Cp": "cyclopentadienyl, C5H5"}, "face": "δ-Ni₂Si(100)", "about": "Part of a network of reactions for the thermal atomic layer deposition of Ni2Si on itself. The slab was cut from the crystal at rev-vdW-DF2's lattice (a = 5.016, b = 3.715, c = 7.040 Å), and is 6.9 Å thick, with its lowest 44% of atoms held and Ni outermost. In rev-vdW-DF2 it had the lowest surface energy, by only 1 to 3%, of 57 endings of 9 low-index faces that aren't polar, each in its smallest cell, at chemical potentials midway between those of the film's equilibria with its two neighbouring solids. In rev-vdW-DF2's tests of this slab with Cl, CO and an adatom, a finer k-mesh than the energies' moved an energy of adsorption by up to 0.007 eV (0.5%), a wider cell (where the site was the same) by 0.009 eV (0.7%), and more held layers by 0.07 eV (5.0%), where the percentages are of those energies' mean size. The film is taken to be this form of the crystal, though it may grow in another, or be amorphous.", "method": "Plane-wave PAW DFT in our DFT code. rev-vdW-DF2 made the structures and vibrations, from starts that learned potentials proposed, and r²SCAN+rVV10, optB88-vdW and RPBE are single points on those structures. optB88-vdW is close kin to rev-vdW-DF2, so their agreement shows little. RPBE has no dispersion, so it binds large fragments too weakly, to the slab and to each other. A star marks what is adsorbed. Energies are electronic, with no zero-point energy unless they say so. PET-MAD ran with D3 dispersion. The slab is Ni48Si24, with its lowest 32 atoms held, in a cell of 1.05 nm² by 25 Å, with a dipole correction. Its k-mesh is 2×2 shifted for structures and 3×3 for energies, which are extrapolated from a Gaussian smearing of 0.2 eV. Each energy had a search for lower electronic states. rev-vdW-DF2's also tested for a magnet, and the other methods have spin only where it found one. Each layer is the lowest that was found with every copy whole and touching the slab, and with no atom of the slab over about 1.8 Å from its site. It has to repeat with the cell, so an order that doesn't fit is missed. Copies may not come within bonding distance, of about 1.25 single bonds, except by metal, Si or B atoms, or as bare P. Nothing here tests a layer against breaking up, or against a compound of the film. The cell holds only a few copies, and some counts can't pack evenly in it. So where the binding jumps, and by how much, depends on the cell as well as on the ligand. ", "known_errors": ["Against 9 binding energies of H, O and small molecules on Ru, Rh and Ir, derived from measurements, the mean absolute error was 0.33 eV (29% of the mean size) in rev-vdW-DF2, 0.49 (43%) in r²SCAN+rVV10, 0.33 (29%) in optB88-vdW and 0.29 (25%) in RPBE. In rev-vdW-DF2, all of them were too strong. RPBE's error is mostly that of NH₃ and two alkanes, which it binds too weakly or not at all. In rev-vdW-DF2, 7 differences between them of over 0.2 eV (0.61 on average) were 25% off, and 100% had the right sign. So rev-vdW-DF2 missed our pass mark (0.2 eV and 25%, with differences under 50% off and 85% right in sign). Trends between faces are barely tested. No measured case had a halogen, a precursor or a large ligand, or was on Mo or a compound.", "Against the 7 densest layers seen in vacuum on Ru and Rh, the mean absolute error was 0.10 of a layer (17% of the mean size) in rev-vdW-DF2, 0.14 (23%) in r²SCAN+rVV10, 0.10 (17%) in optB88-vdW and 0.08 (14%) in RPBE. Ours end where one more molecule binds by under 30 kT, partly at assumed temperatures, and Cl's and Br's were 56% and 31% too dense in rev-vdW-DF2, though slow sticking may limit the measured ones. Against 2 measured falls of binding with coverage on Ru, the mean absolute error was 0.18 eV (41% of the mean size) in rev-vdW-DF2, 0.15 (34%) in r²SCAN+rVV10, 0.18 (40%) in optB88-vdW and 0.07 (16%) in RPBE. So rev-vdW-DF2 met our pass mark (20% in the layers, and 0.2 eV and 50% in the falls). No measured case was of a large ligand, or on Mo or a compound.", "For 42 random fragments and faces, a search twice as long from another seed differed by 0.010 eV a copy on average over 216 counts (4% of their mean change with coverage), and 0.24 at worst, where no atom of the slab had moved by over 0.8 Å. Where one had, it was 0.037 eV a copy on average over 69 counts (11% of their mean change with coverage), and 0.23 at worst.", "In 54 random cases with no spin in the narrower cells, VASP's r²SCAN+rVV10 gave the changes in a copy's mean energy with coverage within 0.011 eV of this program's on average (2.4% of their mean size), and 0.05 eV at worst."], "search": "At each count the learned potential PET-MAD began 80 to 96 relaxations, of ordered and random arrangements and of changes to the lowest. Another learned potential also ranked the lowest, with short anneals. DFT relaxed up to 5 of each count, and a lower one may exist.", "reaction": "5 CH4(g) → (Cp)* + 7.5 H2(g)", "how_to_read": "A further copy's energy is the mean for those added since the row before. Structures have z from the clean slab's highest atom, and leave out H. Distances between copies leave out H.", "clean_face_in_rev-vdW-DF2": {"sides_Å": [[10.24, 0.0], [-0.55, 10.22]], "repeats_of_its_smallest_cell": 4, "work_function_eV": 4.95, "highest_atoms_Å": "Ni 7.19 0.84 -2.36; Ni 4.50 3.40 -2.36; Ni 9.34 8.51 -2.36; Ni 1.80 5.95 -2.36; Ni 5.19 6.83 -1.86; Ni 2.49 9.38 -1.86; Ni 7.89 4.27 -1.86; Ni 0.35 1.72 -1.85; Ni 6.86 8.59 -1.33; Ni 4.71 0.92 -1.33; Ni 9.55 6.03 -1.33; Ni 2.01 3.48 -1.33; Si 8.38 10.20 -0.63; Si 6.24 2.53 -0.63; Si 0.85 7.64 -0.63; Si 3.54 5.09 -0.63; Si 4.67 8.98 -0.65; Si 2.52 1.31 -0.65; Si 7.36 6.42 -0.64; Si -0.17 3.87 -0.65; Ni 3.08 7.30 -0.69; Ni 0.39 9.86 -0.69; Ni 5.78 4.75 -0.69; Ni 8.47 2.20 -0.69; Ni 6.74 0.36 0.00; Ni 4.04 2.91 0.00; Ni 8.88 8.02 0.00; Ni 1.34 5.47 0.00"}, "layers": [{"copies": 1, "per_nm²": 1.0, "each_further_copy_eV": {"rev-vdW-DF2": 4.49, "r²SCAN+rVV10": 5.06, "optB88-vdW": 4.55, "RPBE": 6.08, "range": "1.59 eV, 32% of their mean size (0.57 eV without RPBE)", "signs": "agree"}, "in_rev-vdW-DF2": {"copies_by_their_bonds": {"C to 1 Ni (×4)": 1}, "bonds_to_the_slab_Å": {"C–Ni": "2.11 to 2.13"}, "mean_bader_charge_e": -0.25, "work_function_eV": 4.44, "largest_move_of_a_slab_atom_Å": 0.4, "structure_Å": "C -1.02 6.76 1.85; C -0.39 8.03 2.05; C 1.02 7.83 2.12; C 1.30 6.43 2.05; C 0.06 5.74 1.85"}}, {"copies": 2, "per_nm²": 1.9, "each_further_copy_eV": {"rev-vdW-DF2": 4.56, "r²SCAN+rVV10": 5.1, "optB88-vdW": 4.61, "RPBE": 6.2, "range": "1.64 eV, 32% of their mean size (0.54 eV without RPBE)", "signs": "agree"}, "mean_of_all_copies_eV": {"rev-vdW-DF2": 4.52, "r²SCAN+rVV10": 5.08, "optB88-vdW": 4.58, "RPBE": 6.14}, "in_rev-vdW-DF2": {"copies_by_their_bonds": {"C to 1 Ni (×4)": 2}, "bonds_to_the_slab_Å": {"C–Ni": "2.10 to 2.14"}, "to_the_nearest_other_copy_Å": "4.93", "mean_bader_charge_e": -0.3, "work_function_eV": 4.14, "largest_move_of_a_slab_atom_Å": 0.38, "structure_Å": "C 2.78 3.20 1.85; C 4.01 3.90 2.06; C 3.73 5.29 2.14; C 2.32 5.49 2.06; C 1.70 4.22 1.85; C 6.54 9.33 1.85; C 7.16 10.60 2.06; C 8.57 10.40 2.15; C 8.85 9.01 2.06; C 7.62 8.31 1.85"}}, {"copies": 3, "per_nm²": 2.9, "each_further_copy_eV": {"rev-vdW-DF2": 5.99, "r²SCAN+rVV10": 6.59, "optB88-vdW": 5.89, "RPBE": 7.76, "range": "1.87 eV, 29% of their mean size (0.70 eV without RPBE)", "signs": "agree"}, "mean_of_all_copies_eV": {"rev-vdW-DF2": 5.01, "r²SCAN+rVV10": 5.58, "optB88-vdW": 5.01, "RPBE": 6.68}, "in_rev-vdW-DF2": {"copies_by_their_bonds": {"C to 1 Ni (×5)": 1, "C to 1 Ni (×4)": 1, "C to 1 Ni (×2)": 1}, "bonds_to_the_slab_Å": {"C–Ni": "2.08 to 2.19"}, "to_the_nearest_other_copy_Å": "3.21 to 3.32", "mean_bader_charge_e": -0.29, "work_function_eV": 4.21, "largest_move_of_a_slab_atom_Å": 0.47, "structure_Å": "C 7.46 8.62 2.01; C 8.76 9.17 2.19; C 9.68 8.09 2.31; C 8.95 6.87 2.19; C 7.57 7.20 2.00; C 4.41 1.78 1.80; C 5.05 3.06 1.93; C 6.45 2.86 2.02; C 6.73 1.47 1.99; C 5.48 0.76 1.82; C 3.99 5.96 3.18; C 4.03 7.21 2.56; C 2.82 7.41 1.82; C 2.02 6.20 2.03; C 2.76 5.34 2.87"}}, {"copies": 4, "per_nm²": 3.8, "each_further_copy_eV": {"rev-vdW-DF2": 5.94, "r²SCAN+rVV10": 6.64, "optB88-vdW": 5.85, "RPBE": 8.04, "range": "2.19 eV, 33% of their mean size (0.79 eV without RPBE)", "signs": "agree"}, "mean_of_all_copies_eV": {"rev-vdW-DF2": 5.24, "r²SCAN+rVV10": 5.85, "optB88-vdW": 5.22, "RPBE": 7.02}, "in_rev-vdW-DF2": {"copies_by_their_bonds": {"C to 1 Ni (×5)": 1, "C to 1 Ni (×4); C to 2 Ni": 1, "C to 1 Ni (×2)": 1, "C to 1 Ni and 1 Si; H to 1 Ni": 1}, "bonds_to_the_slab_Å": {"C–Ni": "2.06 to 2.33", "C–Si": "2.02", "H–Ni": "1.73"}, "to_the_nearest_other_copy_Å": "3.31 to 3.35", "mean_bader_charge_e": -0.4, "work_function_eV": 4.08, "largest_move_of_a_slab_atom_Å": 0.64, "structure_Å": "C 9.50 7.85 2.44; C 8.64 6.77 2.14; C 7.32 7.31 1.93; C 7.40 8.72 2.13; C 8.74 9.05 2.44; C 7.52 1.77 1.69; C 6.09 1.54 1.77; C 5.44 2.83 1.66; C 6.45 3.84 1.47; C 7.75 3.17 1.48; C 2.52 7.21 1.81; C 3.85 7.14 2.32; C 4.06 5.86 2.86; C 2.89 5.10 2.71; C 1.91 5.90 2.05; C 1.80 0.64 1.21; C 1.02 1.64 1.98; C 1.64 1.85 3.18; C 2.83 1.04 3.25; C 2.94 0.31 2.10"}}, {"copies": 5, "per_nm²": 4.8, "each_further_copy_eV": {"rev-vdW-DF2": 8.09, "r²SCAN+rVV10": 8.97, "optB88-vdW": 7.87, "RPBE": 10.03, "range": "2.16 eV, 25% of their mean size (1.10 eV without RPBE)", "signs": "agree"}, "mean_of_all_copies_eV": {"rev-vdW-DF2": 5.81, "r²SCAN+rVV10": 6.47, "optB88-vdW": 5.75, "RPBE": 7.62}, "in_rev-vdW-DF2": {"copies_by_their_bonds": {"C to 2 Ni; H to 1 Ni": 1, "C to 1 Ni": 1, "C to 1 Ni (×3)": 1, "C to 1 Ni; C to 1 Ni and 1 Si (×2)": 1, "C to 1 Ni (×2)": 1}, "bonds_to_the_slab_Å": {"C–Ni": "2.04 to 2.30", "C–Si": "2.19 to 2.37", "H–Ni": "1.80"}, "to_the_nearest_other_copy_Å": "2.82 to 3.23", "mean_bader_charge_e": -0.31, "work_function_eV": 4.52, "largest_move_of_a_slab_atom_Å": 0.52, "structure_Å": "C 2.55 5.79 3.69; C 1.23 6.25 3.44; C 1.20 6.89 2.20; C 2.54 6.84 1.63; C 3.35 6.15 2.61; C 1.43 0.09 1.85; C 2.79 -0.33 2.24; C 2.76 -0.84 3.52; C 1.42 -0.72 4.02; C 0.63 -0.16 3.05; C 7.78 8.46 1.85; C 6.62 7.70 2.26; C 5.53 8.53 2.38; C 5.93 9.89 2.09; C 7.31 9.86 1.79; C 9.55 2.84 1.34; C 10.13 4.22 1.46; C 9.02 5.04 1.93; C 7.89 4.28 2.04; C 8.18 2.92 1.71; C 3.02 2.33 3.18; C 4.22 2.06 3.86; C 5.26 2.72 3.21; C 4.72 3.45 2.10; C 3.31 3.20 2.08"}}], "denser_layers": "The search stopped once further copies bound over 3.5 eV more weakly than a lone one on PET-MAD. Beyond 4 in the cell further copies bind over 3.5 eV more weakly than a lone one in rev-vdW-DF2, so those rows are forced packings. A real layer may saturate well before that.", "lower_structures": ["In rev-vdW-DF2, with 5 in the cell, a start in which two copies came within bonding distance ended 0.85 eV a cell lower, so that layer is at best metastable."], "whether_the_methods_agree_on_further_copies": {"margin_eV": 0.05, "on_each_member's_sign": {"agree": 5, "disagree": 0}, "on_each_pair's_order": {"agree": 8, "disagree": 0, "too_close_to_tell": 2}}, "run_times": ["a search for a fragment's layers with the learned potential PET-MAD (132 atoms): 3,218 s on 16 vCPUs (AMD EPYC).", "anneals by molecular dynamics, and relaxations with a learned potential, and not DFT, 5 runs (82 to 122 atoms): 36 to 130 s each on one shared H100.", "relaxations with a learned potential, and not DFT, 5 runs (82 to 122 atoms): 1 to 2 s each on one shared H100.", "rev-vdW-DF2 relaxation of a slab in our DFT code, 23 runs (72 to 122 atoms): 23 to 468 s each on 16 vCPUs (AMD EPYC, Intel Xeon).", "rev-vdW-DF2 single point on a slab in our DFT code, with a search for lower electronic states, 7 runs (72 to 122 atoms): 17 to 675 s each on 16 vCPUs (AMD EPYC, Intel Xeon).", "r²SCAN+rVV10 single point on a slab in our DFT code, with a search for lower electronic states, 6 runs (72 to 122 atoms): 100 to 566 s each on 16 vCPUs (AMD EPYC, Intel Xeon).", "optB88-vdW single point on a slab in our DFT code, with a search for lower electronic states, 6 runs (72 to 122 atoms): 37 to 166 s each on 16 vCPUs (AMD EPYC, Intel Xeon).", "RPBE single point on a slab in our DFT code, with a search for lower electronic states, 6 runs (72 to 122 atoms): 30 to 169 s each on 16 vCPUs (AMD EPYC, Intel Xeon)."]}